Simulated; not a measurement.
{"formula": "Y6MnSn2S14", "space_group": "P3", "property": "refractive index and optical absorption", "method": {"name": "r²SCAN by independent particles, moved to HSE06's gap, without excitons, local fields, phonons or spin–orbit coupling", "program": "dft", "known_error": "We have no test on magnets, and in our tests on 54 other crystals with direct gaps over 1.2 eV, it missed the refractive index measured below the gap by 3% on average."}, "notes": ["In a magnet one shift for all transitions is crude, and those within an ion's own shell, which colour many such crystals, are missing.", "The onsets share the error of HSE06's gap. In our tests on eight chalcogenides of divalent manganese, HSE06 missed the measured gap by 0.3 eV on average, and was about 1 eV too narrow in the one oxide.", "The remaining notes are on the crystal's structure and ground state.", "r²SCAN can choose the wrong magnetic order, or give one to a crystal that really has none."], "caution": "The crystal's structure or ground state is in some doubt; see the notes after the results.", "values": {"refractive_index_at_long_wavelengths": 2.54, "electronic_permittivity": 6.44, "refractive_index_at_589_nm": 2.7, "refractive_index_at_589_nm_by_polarisation": {"across c": 2.66, "along c": 2.76}, "birefringence_at_long_wavelengths": 0.071, "birefringence_at_589_nm": 0.093, "abbe_number": null, "onset_of_direct_absorption_at_1_per_μm_eV": 2.52, "onset_above_band_gap_eV": 0.03, "onset_of_direct_absorption_at_10_per_μm_eV": 3.62, "direct_absorption_at_589_nm_per_μm": 0, "efficiency_of_an_ideal_solar_cell_0.5_μm_thick_by_direct_absorption_percent": 10.2}, "structure": {"cell": {"a": 9.696, "c": 6.235}, "sites": [["Y", "3d", 0.1541, 0.3581, 0], ["Y", "3d", 0.3632, 0.2098, 0.5124], ["Mn", "1a", 0, 0, 0.328], ["Sn", "1b", "1/3", "2/3", 0.4386], ["Sn", "1c", "2/3", "1/3", 0.9504], ["S", "1b", "1/3", "2/3", 0.8204], ["S", "1c", "2/3", "1/3", 0.3305], ["S", "3d", 0.1105, 0.2503, 0.5842], ["S", "3d", 0.0819, 0.5596, 0.2591], ["S", "3d", 0.2498, 0.1375, 0.1055], ["S", "3d", 0.5199, 0.0817, 0.7702]], "relaxed_in": "r²SCAN", "starting_structure": "a guess, made by putting other elements into a known structure and scaling its cell"}, "ground_state": {"method": "r²SCAN", "program": "dft", "energy_above_hull_meV_per_atom": 29, "magnetic_order": "antiferromagnetic"}, "notes_on_the_results": {"notes": ["Every transition is moved up by 0.84 eV, which makes the least direct gap 2.51 eV, as in HSE06. That is also its band gap, to within 0.02 eV.", "The transition across r²SCAN's least direct gap is weak: its Kane energy 2|p|²/m is 0.03 eV, as a mean over polarisations (0.05 across c and 0.00 along c). That is summed over the 2 transitions within about 0.03 eV of the lowest. The first transition at that point whose mean Kane energy is 1 eV or more lies 1.40 eV higher.", "The polarisations' onsets lie close together: their spread, from where one reaches 1 per μm to where all do, is 0.03 eV.", "Up to 10 eV, the mean ε₂, smoothed by 0.1 eV, has peaks of 0.64 at 3.0 eV and 10 at 6.5 eV.", "The mean index rises by 0.1734 from 656 to 486 nm, for an Abbe number of 9.8, which doesn't count, since the crystal absorbs at or near those wavelengths.", "Sunlight (AM1.5G) offers 6.3 mA/cm² above the band gap of 2.50 eV, of which a film 500 nm thick on a mirror, with no reflection at its front, absorbs 5.0. With only the radiative loss of a perfect absorber with that gap, a film's efficiency would be 10.2%.", "The remaining notes are on the crystal's structure and ground state.", "The crystal's relaxation moved far from the starting structure.", "Without a U, the gap in r²SCAN of a compound with moments on an open d shell can be several times too narrow."]}, "run_times": {"this_property": ["HSE06 single point with band energies (46 atoms, 9 k-points, bands at 5 k-points, spin-polarised): 3.4 min on 32 vCPUs (AMD EPYC).", "r²SCAN single point with independent-particle optics, 2 runs (46 atoms, 48 k-points, spin-polarised): 1.9 min (1 k-point for the optics, 145 empty bands) and 98 min (259 empty bands, k·p interpolation between the k-points) on 16 vCPUs (AMD EPYC).", "Together these used 28 vCPU-hours."]}}